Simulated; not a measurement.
{"fragment": "SiH3Cl", "formula": "SiH3Cl", "covered_by": "Me-amd*, 5 in the cell, or 3.2 a nm²", "abbreviations": {"Me-amd": "N,N'-dimethylacetamidinate, C4H9N2"}, "face": "CoSi(100)", "about": "Part of a network of reactions for the thermal atomic layer deposition of CoSi on itself. The slab was cut from the crystal at rev-vdW-DF2's lattice (a = 4.419 Å), and is 7.5 Å thick, with its lowest 50% of atoms held and Co and Si outermost. In rev-vdW-DF2 it had the lowest surface energy, by only 1 to 3%, of 29 endings of 6 low-index faces that aren't polar, each in its smallest cell, at chemical potentials midway between those of the film's equilibria with its two neighbouring solids. In rev-vdW-DF2's tests of this slab with Cl, CO and an adatom, a finer k-mesh than the energies' moved an energy of adsorption by up to 0.008 eV (0.5%), a wider cell (where the site was the same) by 0.005 eV (0.3%), and more held layers by 0.01 eV (0.7%), where the percentages are of those energies' mean size. The clean slab has no moment in rev-vdW-DF2, but r²SCAN+rVV10 has a magnetic state that is 20 meV an atom lower, which isn't used.", "method": "Plane-wave PAW DFT in our DFT code. rev-vdW-DF2 made the structures and vibrations, from starts that learned potentials proposed, and r²SCAN+rVV10, optB88-vdW and RPBE are single points on those structures. optB88-vdW is close kin to rev-vdW-DF2, so their agreement shows little. RPBE has no dispersion, so it binds large fragments too weakly, to the slab and to each other. A star marks what is adsorbed. Energies are electronic, with no zero-point energy unless they say so. PET-MAD ran with D3 dispersion. The slab is Co64Si64, with its lowest 64 atoms held, in a cell of 1.56 nm² by 25 Å, with a dipole correction. Its k-mesh is 2×2 shifted for structures and 2×2 shifted for energies, which are extrapolated from a Gaussian smearing of 0.2 eV. Each energy had a search for lower electronic states. rev-vdW-DF2's also tested for a magnet, and the other methods have spin only where it found one. In a bond or a structure the slab's atoms are marked (s) and the layer's (l), and z is from the slab's highest atom under the layer alone. Atoms count as bonded within 1.22 times the sum of their covalent radii plus 0.1 Å, and hollows of different stacking aren't told apart. Wavenumbers are with the slab held still, so by the reduced mass the stretch of a bond to one of its atoms is too low, by up to about half where that atom is much the lighter. The layer is held still too, so the stretch of a heavy atom's bond to one of its light atoms can be several times too low. The layer's copies are spectators, and whatever the equation names is added to them. Every structure has that same count, which stay whole on the slab but are arranged anew, and its energy is taken against the layer alone, as its own search arranged it, which needn't be the lowest way. What is added can squeeze the spectators into the rest of a small cell, which can cost more than on a wide face at this coverage. Only a metal atom that is added, bare or in a complex, may bond to spectators, and not if one of its ligands is their like. Any other bond to one counts as another species, and so as another step. Whether such a layer would form, or last at a process's temperature, isn't tested here.", "the_layer_alone_in_rev-vdW-DF2": {"copies_by_their_bonds": {"N to 1 Co; N to 1 Si": 5}}, "known_errors": ["Against 9 binding energies of H, O and small molecules on Ru, Rh and Ir, derived from measurements, the mean absolute error was 0.33 eV (29% of the mean size) in rev-vdW-DF2, 0.49 (43%) in r²SCAN+rVV10, 0.33 (29%) in optB88-vdW and 0.29 (25%) in RPBE. In rev-vdW-DF2, all of them were too strong. RPBE's error is mostly that of NH₃ and two alkanes, which it binds too weakly or not at all. In rev-vdW-DF2, 7 differences between them of over 0.2 eV (0.61 on average) were 25% off, and 100% had the right sign. So rev-vdW-DF2 missed our pass mark (0.2 eV and 25%, with differences under 50% off and 85% right in sign). Trends between faces are barely tested. No measured case had a halogen, a precursor or a large ligand, or was on Mo or a compound.", "That check is of clean faces. Among spectators only two values were checked, water's binding among O on Ru and CO's barrier to burning among O on Rh (with 0.44 of a layer, against the measured 0.5), and the mean absolute error was 0.18 eV (20% of the mean size) in rev-vdW-DF2, 0.33 (37%) in r²SCAN+rVV10, 0.18 (21%) in optB88-vdW and 0.27 (30%) in RPBE. These are too few for a pass.", "A lower arrangement may exist. A fragment that is no step's reactant has seldom had such a start.", "Of 161 random states and tops on covered faces, a search twice as long from another seed found one lower by over 0.1 eV for 29 (18%), by 1.12 eV at most, and only a higher one for 25. It found one for 1 of the 2 that had none.", "In 14 random cases with no spin in the narrower cells, VASP's r²SCAN+rVV10 gave the saddles' heights over their two ends within 0.008 eV of this program's on average (1.0% of their mean size), and 0.04 eV at worst."], "search": "The learned potential PET-MAD relaxed 56 starts, and then 32 changes to the lowest. The starts brought the free molecule down onto the layer or into a hole in it, or took its poses from the clean face, so a lower form may lie behind a barrier. Some were set aside, as it broke up (12 starts); a spectator rose out of contact with the slab (1 start). Another learned potential relaxed the lowest again. DFT relaxed 5 of the proposed structures.", "reaction": "SiH3Cl(g) → SiH3Cl*", "its_energy_eV": {"covered": {"rev-vdW-DF2": -0.53, "r²SCAN+rVV10": -0.73, "optB88-vdW": -0.66, "RPBE": 0.81, "range": "1.54 eV, 226% of their mean size (0.20 eV without RPBE)", "signs": "differ, but only by RPBE's"}, "clean": {"rev-vdW-DF2": -1.57, "r²SCAN+rVV10": -1.78, "optB88-vdW": -1.49, "RPBE": -0.74}}, "rise_from_the_clean_face_eV": {"rev-vdW-DF2": 1.04, "r²SCAN+rVV10": 1.06, "optB88-vdW": 0.83, "RPBE": 1.55, "range": "0.72 eV, 64% of their mean size (0.23 eV without RPBE)", "signs": "agree"}, "entrance": "PET-MAD pressed the molecule through the layer onto the slab and lifted it off in several ways, and DFT relaxed only the highest point of the lowest one or two, with the height of its centre held and springs that keep its bonds from stretching far, which can raise it. A point whose layer then moved by over 0.8 Å is passed over, so the easiest way in may be lower. It lay 5.5 Å from the slab, and at -0.22 eV against the free molecule in rev-vdW-DF2. So no clear barrier over the gas was seen, but the potential may hide one further in. The layer moved by up to 0.5 Å in that relaxation, so a point further in may lie higher.", "in_rev-vdW-DF2": {"bonded": "Si to 1 Co and 1 Si; H to 1 Co", "bonded_on_the_clean_face": "Si to 1 Co; H to 1 Co; Cl to 1 Co", "bonds_to_the_slab_Å": {"Si1–Co(s)": [2.26], "Si1–Si(s)": [2.85], "H3–Co(s)": [1.52]}, "own_bonds_Å": {"Si1–H2": 1.5, "Si1–H3": 1.78, "Si1–H4": 1.49, "Si1–Cl5": 2.18}, "bader_charge_e": -0.27, "bader_charges_e": {"Si1": 2.13, "H2": -0.66, "H3": -0.33, "H4": -0.64, "Cl5": -0.77}, "work_function_eV": {"the_layer_alone": 2.56, "with_it": 2.96}, "wavenumbers_cm-1": "39 110 139 193 282 395 480 517 707 810 886 955 1857 2097 2143", "to_the_nearest_spectators_Å": ["H3–H(l) 1.91", "H4–N(l) 2.37", "Cl5–H(l) 2.58"], "structure_Å": "Si1 0.00 0.00 2.00; H2 -0.38 1.28 2.69; H3 1.57 0.48 1.33; H4 -1.27 -0.79 2.05; Cl5 1.02 -0.96 3.67; Si(s) -1.19 1.27 -0.25; Co(s) 0.97 0.18 -0.04; H(l) 2.24 2.19 1.84; N(l) -2.45 -2.83 1.83; H(l) 3.15 0.27 2.90"}, "notes": ["Some of the clean face's values are from a cell of another width."], "doubts": ["Some of these results are doubtful; see the notes after them."], "notes_on_the_results": {"doubts": ["SiH3Cl*, with the layer, moves an atom of the slab by about 1.05 Å, so it doesn't simply lie on the face as that was cut.", "On PET-MAD 13 of 56 starts of SiH3Cl* broke up, so it may split where it reaches the slab, as most of those starts put it in a ready hole in the layer. Its state is only the lowest that stayed whole.", "On PET-MAD 18 of 40 starts of SiH3Cl* on the clean face broke up, so it may split as it lands. Its state is only the lowest that stayed whole."]}, "run_times": ["a search for a fragment's layers with the learned potential PET-MAD (248 atoms): 10,028 s on 16 vCPUs (AMD EPYC).", "anneals by molecular dynamics, and relaxations with a learned potential, and not DFT (203 atoms): 44 s on one shared H100.", "relaxations with a learned potential, and not DFT, 2 runs (203 to 208 atoms): 2 to 3 s each on one shared H100.", "rev-vdW-DF2 relaxation of a slab in our DFT code, 10 runs (203 to 208 atoms): 228 to 829 s each on 16 vCPUs (AMD EPYC, Intel Xeon).", "rev-vdW-DF2 single point on a slab in our DFT code, with a search for lower electronic states, 8 runs (203 to 208 atoms): 77 to 4,080 s each on 16 vCPUs (AMD EPYC, Intel Xeon).", "a search for a fragment's poses with the learned potential PET-MAD (133 atoms): 544 s on 16 vCPUs (AMD EPYC).", "a search for a fragment's poses among spectators with the learned potential PET-MAD (208 atoms): 3,528 s on 16 vCPUs (Intel Xeon).", "r²SCAN+rVV10 single point on a slab in our DFT code, with a search for lower electronic states, 4 runs (203 to 208 atoms): 268 to 494 s each on 16 vCPUs (AMD EPYC, Intel Xeon).", "optB88-vdW single point on a slab in our DFT code, with a search for lower electronic states, 4 runs (203 to 208 atoms): 55 to 177 s each on 16 vCPUs (AMD EPYC, Intel Xeon).", "RPBE single point on a slab in our DFT code, with a search for lower electronic states, 4 runs (203 to 208 atoms): 40 to 168 s each on 16 vCPUs (AMD EPYC, Intel Xeon).", "rev-vdW-DF2 force constants of an adsorbate by finite differences in our DFT code (208 atoms): 1,165 s on 16 vCPUs (AMD EPYC).", "rev-vdW-DF2 relaxation with a molecule's height held in our DFT code, with the learned potential PET-MAD choosing the steps, 2 runs (208 atoms): 527 to 971 s each on 16 vCPUs (Intel Xeon)."]}